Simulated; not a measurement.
{"formula": "CoRh2Zn", "space_group": "Fm-3m", "property": "optical response and colour of a metal", "method": {"name": "r²SCAN", "program": "dft", "known_error": "In our tests on 21 metals, its reflectance near 633 nm missed the measured one by 4 percentage points in the median, but by 19 to 28 in copper, TiN and AuAl₂, and in an earlier test by 38 in VN."}, "notes": ["The spectrum is that of independent particles, without local fields or spin–orbit coupling. The free electrons' damping isn't calculated, but taken as 0.1 eV. The transitions between bands are smeared by 0.1 eV, and their lifetimes, which would smooth peaks and dips, are left out.", "A reflectance is a flat surface's at normal incidence, and the colour is that of its mirror reflection in daylight. They and ε are means over polarisations. The film is free-standing and has that mean ε, and the sunlight is AM1.5G. The sphere is far smaller than the wavelength, and a value for a range is a mean over photon energy.", "These are the figures of the magnetic order that is given, and can change much with that order. The plasma energy and colour can be far off if the moments are false.", "The lowest plasmon is taken as the first energy at which ε₁ rises through zero with an ε₂ under 2, or under 5 if that zero is sharp.", "The remaining notes are on the crystal's structure and ground state.", "r²SCAN puts the magnetic metals Cr, Fe and Co too low in energy beside many of their compounds, so one that has been made can seem unstable, most of all where that element is among its competing phases.", "r²SCAN can give a metal moments that are too large, or that the real one lacks, and can choose the wrong order."], "caution": "The crystal's structure or ground state is in some doubt; see the notes after the results.", "structure": {"cell": {"a": 5.952}, "sites": [["Co", "4a", 0, 0, 0], ["Rh", "8c", 0.25, 0.25, 0.25], ["Zn", "4b", 0.5, 0.5, 0.5]], "relaxed_in": "r²SCAN", "starting_structure": "a calculated one from the Alexandria database"}, "values": {"unscreened_plasma_energy_of_free_electrons_eV": 5.14, "lowest_plasmon_eV": null, "interband_onset_eV": null, "reflectance_percent": {"450 nm": 61, "550 nm": 63, "633 nm": 67, "650 nm": 66}, "permittivity_at_633_nm": {"ε1": -11, "ε2": 30}, "interband_ε2": {"0.5 eV": 14, "0.75 eV": 27, "1 eV": 53, "1.25 eV": 50, "1.5 eV": 42, "2 eV": 28, "3 eV": 13, "5 eV": 5.4}, "plasmonic_quality_−ε1/ε2_at_633_nm": 0.36, "colour_CIELAB": {"L*": 84, "a*": 1, "b*": 2, "C*": 3}, "sunlight_absorbed_by_an_opaque_piece_percent": 35, "daylight_through_a_10_nm_film_percent": 18, "absorption_of_a_small_sphere_in_water_um2_per_um3": {"400 to 700 nm": 13, "700 to 1350 nm": 3.2}, "mean_interband_ε2_from_800_to_2500_nm": 39}, "ground_state": {"method": "r²SCAN", "program": "dft", "energy_above_hull_meV_per_atom": 17, "magnetic_order": "ferromagnetic"}, "notes_on_the_results": {"notes": ["The mean ε₁ first rises through zero at 0.69 eV, but with an ε₂ of 30 that is too damped to count as a plasmon. The mean ε has no plasmon up to 24 eV.", "Up to 8 eV, the mean ε₂ of the transitions between bands has a local peak of 55 at 1.1 eV. It is already over 1 at 0.3 eV, the lowest energy that is looked at, so no onset is given.", "The absorption of a small sphere of it in water has no strong, clear peak between 0.5 and 5 eV, but rises to 86 μm² per μm³ by 5 eV. The sphere's plasmon needs ε₁ near −3.5 and a small ε₂.", "The remaining notes are on the crystal's structure and ground state.", "The ground state leaves out spin–orbit coupling, which is strong on Rh, and can change or remove the moments, and with them the order and any gap."]}, "run_times": {"this_property": ["r²SCAN single point with independent-particle optics (4 atoms, 16×16×16 k-mesh, 68 bands, k·p interpolation between the k-points, spin-polarised): 80 s on 4 vCPUs (AMD EPYC)."]}}